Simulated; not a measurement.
{"material": "amorphous Zn₇₆Ga₉Sn₈Al₇ oxide", "family": "amorphous oxide semiconductors", "design": {"base": "Zn", "second": "Ga", "second_percent": 9, "third": "Sn", "third_percent": 8, "fourth": "Al", "fourth_percent": 7}, "nominal_atomic_percent": {"Al": 3.24, "Ga": 4.17, "O": 53.7, "Sn": 3.7, "Zn": 35.19}, "method": "One cell of this glass, which learned potentials quenched from the melt and DFT then relaxed. One cell's values scatter about the glass's. Springs kept the hot anions from pairing. So fast a quench leaves more disorder than a real glass has, and the composition may really crystallise or unmix. VASP then calculated the cells in r²SCAN+rVV10 at one k-point, without spin. A cell counts as relaxed if no force is over 0.15 eV/Å. A learned potential proposes how the ions follow a strain or a field, and directions in which it slides are pinned. That can leave one cell's modulus a fifth too high. The moduli are Voigt's averages, an upper bound. Neighbours are counted within 1.32 times the cation's usual distance to its three nearest anions, and their means are over the cations. The mean bond length averages each kind of bond's median. The formation energy is from the elements' crystals and molecules, whose runs had their own cutoff and k-meshes, with no correction. The electrons' responses are plain r²SCAN's. ε∞ is from our DFT code, by perturbation theory on a 3×3×3 mesh, with the cells as VASP had relaxed them. The ions' part of κ is VASP's, with Born charges from a finite field at one k-point. The spectrum is VASP's, of independent electrons on a 3×3×3 mesh, with the empty bands raised by HSE06's shift. Tauc's line is fitted where α is 30,000 to 200,000 per cm, and no gap is given where it ends well below the cells' lowest transitions. The index is at 633 nm, from our DFT code's ε∞, with that spectrum's dispersion.", "check_against_measurements": {"summary": "Against measurements on dense films and bulk glasses of oxides and oxynitrides, this method's mean error, and its root-mean-square error in a change, were: density 1% low and 5% (45 cases); Young's modulus 18% low and 21% (29 cases); index 1% high and 3% (34 cases); dielectric constant κ 3% low and 37% (76 cases); Tauc gap 13% low and 23% (31 cases, and 1 with no value). Over amorphous materials of all sorts, they were 1% high and 2% for 50 bond lengths, and 1% high and 13% for 53 coordination numbers. No formation energy or thermal conductivity was compared. Those cases had ε∞ from VASP's finite field at one k-point, so the index and κ with our DFT code's ε∞ haven't been compared with measurements.", "properties": {"density": {"bar": "met", "least_change_taken_as_resolved": "12%"}, "Young's modulus": {"bar": "missed, with an error in a change of 21% (23% among films), against a bar of 11% and 64% for predicting no change", "least_change_taken_as_resolved": "26%"}, "refractive index": {"bar": "missed, with an error in a change of 4.1% among films, against a bar of 3.5% and 19% for predicting no change", "least_change_taken_as_resolved": "7%"}, "dielectric constant κ": {"bar": "missed, with an error in a change of 37% (45% among films), against a bar of 15% and 90% for predicting no change", "least_change_taken_as_resolved": "57%"}, "mean bond length": {"bar": "missed, with an error in a change of 2.7% among films, against a bar of 2% and 22% for predicting no change", "least_change_taken_as_resolved": "4%"}, "mean coordination number": {"bar": "missed, with an error in a change of 13% (15% among films), against a bar of 10% and 69% for predicting no change", "least_change_taken_as_resolved": "17%"}}}, "atoms_in_the_cell": {"Al": 3, "Ga": 3, "O": 52, "Sn": 4, "Zn": 35}, "density_g_per_cm3": 5.351, "youngs_modulus_gpa": 88.909, "mean_coordination": 4.289, "mean_bond_length_angstrom": 1.972, "formation_energy_ev_per_atom": -1.737, "static_dielectric_constant": 12.62, "refractive_index": 2.041, "bulk_modulus_gpa": 103.812, "shear_modulus_gpa": 32.753, "electronic_dielectric_constant": 3.953, "hse06_gap_between_levels_at_gamma_ev": 2.745, "failures": [], "structure_from_the_learned_potential": {"cubic_cell_side_angstrom": 10.668, "positions_angstrom": {"Al": [[9.244, 2.049, 5.282], [10.036, 1.964, 2.224], [4.955, 5.127, 5.828]], "Ga": [[7.741, 9.255, 8.666], [6.125, 5.386, 0.323], [4.314, 2.458, 0.035]], "O": [[9.805, 6.102, 2.949], [7.97, 5.157, 0.351], [3.29, 7.694, 9.742], [3.67, 5.171, 6.979], [9.599, 6.732, 5.655], [0.943, 7.738, 7.998], [5.258, 6.598, 1.415], [8.519, 2.697, 1.666], [10.649, 2.628, 10.069], [4.623, 9.517, 1.571], [2.307, 0.725, 3.617], [2.383, 2.51, 5.602], [2.687, 4.847, 10.197], [8.287, 3.166, 8.573], [0.148, 6.286, 10.635], [9.294, 10.217, 8.035], [4.187, 8.394, 7.208], [6.615, 5.482, 6.433], [8.594, 6.308, 8.279], [4.981, 9.454, 4.347], [5.712, 5.585, 9.182], [5.395, 3.572, 5.133], [7.349, 10.191, 1.542], [4.604, 6.322, 4.562], [5.558, 1.514, 3.276], [4.762, 0.638, 6.389], [10.242, 1.82, 6.71], [10.376, 9.391, 5.03], [4.553, 2.768, 8.917], [7.124, 8.686, 6.998], [2.643, 2.079, 0.632], [1.874, 10.103, 6.829], [5.694, 1.368, 0.509], [2.45, 6.726, 1.951], [6.851, 0.282, 8.907], [1.441, 4.713, 4.604], [0.621, 3.212, 2.232], [3.406, 4.06, 2.958], [10.353, 8.695, 2.402], [1.377, 9.988, 9.713], [0.736, 4.649, 7.745], [5.121, 3.933, 0.925], [6.326, 8.445, 9.757], [4.152, 10.506, 9.35], [6.852, 4.773, 3.153], [10.512, 0.496, 1.389], [9.051, 3.73, 4.867], [7.687, 1.464, 5.865], [7.426, 7.883, 3.755], [10.005, 1.337, 3.867], [8.948, 8.63, 10.128], [2.095, 7.733, 4.655]], "Sn": [[9.395, 7.896, 3.983], [5.743, 10.148, 10.626], [1.996, 2.874, 3.68], [2.81, 9.282, 8.505]], "Zn": [[8.767, 3.243, 10.435], [5.074, 7.389, 8.69], [1.374, 3.632, 0.297], [10.585, 10.597, 6.658], [8.991, 6.644, 10.169], [7.271, 4.234, 5.017], [10.29, 5.125, 4.637], [10.419, 3.074, 8.174], [2.07, 4.215, 6.464], [3.866, 8.069, 5.223], [10.362, 6.191, 7.561], [3.729, 7.888, 1.026], [3.986, 4.564, 8.745], [8.169, 1.31, 7.801], [5.12, 1.142, 8.197], [1.203, 0.939, 0.004], [5.893, 1.677, 5.207], [0.544, 10.355, 3.391], [8.531, 4.779, 2.238], [2.894, 0.71, 5.79], [0.538, 6.949, 1.704], [1.079, 8.262, 6.097], [7.812, 7.013, 6.55], [6.985, 1.484, 1.942], [5.276, 3.507, 3.017], [6.324, 9.283, 2.943], [3.498, 5.155, 1.302], [5.679, 9.599, 6.233], [6.031, 6.53, 3.228], [9.207, 9.704, 1.082], [2.639, 6.067, 3.82], [1.714, 6.429, 9.537], [4.09, 0.141, 3.027], [10.522, 9.061, 9.099], [7.295, 4.784, 8.214]]}}, "structure_relaxed_by_dft": {"cubic_cell_side_angstrom": 10.644, "positions_angstrom": {"Al": [[9.229, 2.042, 5.282], [10.013, 1.963, 2.22], [4.924, 5.131, 5.822]], "Ga": [[7.731, 9.219, 8.65], [6.117, 5.39, 0.321], [4.297, 2.46, 0.036]], "O": [[9.781, 6.088, 2.935], [7.963, 5.131, 0.348], [3.28, 7.646, 9.7], [3.639, 5.211, 6.969], [9.571, 6.719, 5.637], [0.943, 7.717, 7.981], [5.264, 6.611, 1.417], [8.496, 2.69, 1.671], [10.618, 2.612, 10.048], [4.6, 9.498, 1.566], [2.303, 0.722, 3.616], [2.377, 2.51, 5.601], [2.688, 4.82, 10.174], [8.269, 3.159, 8.54], [0.157, 6.178, 10.608], [9.291, 10.191, 8.038], [4.184, 8.376, 7.174], [6.584, 5.48, 6.414], [8.56, 6.309, 8.25], [4.965, 9.436, 4.333], [5.7, 5.567, 9.155], [5.356, 3.568, 5.14], [7.332, 10.164, 1.531], [4.579, 6.309, 4.543], [5.545, 1.515, 3.272], [4.748, 0.637, 6.377], [10.239, 1.822, 6.701], [10.345, 9.379, 5.022], [4.537, 2.76, 8.885], [7.127, 8.694, 6.961], [2.626, 2.087, 0.651], [1.874, 10.075, 6.822], [5.679, 1.367, 0.51], [2.449, 6.708, 1.934], [6.848, 0.278, 8.904], [1.433, 4.709, 4.606], [0.603, 3.228, 2.233], [3.385, 4.049, 2.949], [10.359, 8.67, 2.388], [1.39, 9.949, 9.722], [0.753, 4.674, 7.774], [5.118, 3.93, 0.926], [6.311, 8.412, 9.73], [4.147, 10.477, 9.33], [6.838, 4.756, 3.153], [10.489, 0.497, 1.391], [9.025, 3.726, 4.894], [7.676, 1.446, 5.858], [7.415, 7.875, 3.758], [10.009, 1.352, 3.869], [8.938, 8.586, 10.124], [2.063, 7.73, 4.611]], "Sn": [[9.388, 7.884, 3.968], [5.733, 10.119, 10.604], [1.975, 2.87, 3.681], [2.809, 9.247, 8.49]], "Zn": [[8.741, 3.236, 10.41], [5.067, 7.356, 8.643], [1.338, 3.656, 0.306], [10.574, 10.571, 6.656], [8.987, 6.606, 10.142], [7.242, 4.213, 5.011], [10.26, 5.11, 4.616], [10.396, 3.085, 8.16], [2.054, 4.214, 6.459], [3.84, 8.055, 5.198], [10.315, 6.186, 7.504], [3.714, 7.873, 1.002], [3.979, 4.555, 8.717], [8.162, 1.298, 7.797], [5.127, 1.137, 8.177], [1.212, 0.938, 0.01], [5.878, 1.679, 5.204], [0.558, 10.326, 3.379], [8.516, 4.761, 2.236], [2.884, 0.704, 5.771], [0.541, 6.913, 1.68], [1.08, 8.238, 6.083], [7.77, 7.008, 6.511], [6.972, 1.486, 1.937], [5.256, 3.501, 3.007], [6.302, 9.258, 2.931], [3.492, 5.145, 1.293], [5.668, 9.583, 6.212], [6.023, 6.516, 3.229], [9.194, 9.68, 1.085], [2.631, 6.048, 3.8], [1.696, 6.359, 9.451], [4.078, 0.148, 3.008], [10.51, 9.032, 9.104], [7.274, 4.771, 8.183]]}}, "run_times": ["r²SCAN response to a field in our DFT code, 4 runs (97 to 104 atoms): 25 to 29 s each on one H100."]}